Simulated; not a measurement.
{"formula": "TlMnF6", "space_group": "P-1", "property": "magnetic ordering temperature, exchange couplings and magnons", "method": {"name": "r²SCAN+U (U = 1.7 eV on Mn) fit to collinear orders' energies, with a classical Monte Carlo", "program": "The DFT code and UppASD 6.0.2", "known_error": "On oxides and fluorides with a U it was mostly too low, and came within a quarter of the measured ordering temperature for 7 of 9 in our first test but only 1 of 11 in a second, where it gave 0.1 to 2 times the measured one, and it was far too high for a ferromagnetic iodide."}, "notes": ["The couplings are from the energies of collinear orders, with the relaxed crystal held. 38 runs were made, in cells of up to 32 atoms. The k-meshes have 24 to 60 points.", "The magnons are from linear spin-wave theory without anisotropy.", "The Curie–Weiss temperature is much rougher than an ordering temperature, and can have the wrong sign where couplings compete.", "A coupling's neighbours are the number of such pairs that an atom of its first site has, on average.", "With the same couplings, quantum spins S would have mean-field and Curie–Weiss temperatures (S + 1)/S times as large as these classical ones.", "With a U the couplings and magnons may still be too strong. Classical spins order too low, which can hide that in the temperature.", "The values leave out spin–orbit coupling.", "The remaining notes are on the crystal's structure and ground state.", "In our tests on five chlorides and bromides, the gap in r²SCAN with a U was up to 1.5 eV too narrow. We have tested no fluoride, whose gap may be several eV too narrow.", "r²SCAN+U can choose the wrong magnetic order, or give one to a crystal that really has none."], "structure": {"cell": {"a": 5.066, "b": 5.15, "c": 5.579, "alpha": 65.61, "beta": 63.41, "gamma": 62.55}, "sites": [["Tl", "1a", 0, 0, 0], ["Mn", "1h", 0.5, 0.5, 0.5], ["F", "2i", 0.1334, 0.4138, 0.7327], ["F", "2i", 0.2565, 0.8905, 0.2524], ["F", "2i", 0.4257, 0.7273, 0.7242]], "relaxed_in": "r²SCAN+U (U = 1.7 eV on Mn)", "starting_structure": "a calculated one from the Alexandria database"}, "values": {"neel_temperature_K": 4.9, "mean_field_temperature_K": 7.4, "curie_weiss_temperature_K": -6.5, "model_keeps_the_order": true, "magnon_bandwidth_meV": 1.3, "fastest_magnon_speed_km_per_s": 0.54, "slowest_magnon_speed_km_per_s": 0.15, "mean_spins_with_what_they_induce_μB": {"Mn": 4.0}, "chief_couplings": [{"pair": "Mn–Mn", "distance_Å": 5.07, "neighbours": 2, "spins": "opposed", "J_meV": -0.11}, {"pair": "Mn–Mn", "distance_Å": 5.15, "neighbours": 2, "spins": "parallel", "J_meV": 0.08}, {"pair": "Mn–Mn", "distance_Å": 5.3, "neighbours": 2, "spins": "opposed", "J_meV": -0.48}, {"pair": "Mn–Mn", "distance_Å": 5.58, "neighbours": 2, "spins": "opposed", "J_meV": -0.06}, {"pair": "Mn–Mn", "distance_Å": 5.61, "neighbours": 2, "spins": "parallel", "J_meV": 0.13}, {"pair": "Mn–Mn", "distance_Å": 5.82, "neighbours": 2, "spins": "opposed", "J_meV": -0.25}, {"pair": "Mn–Mn", "distance_Å": 7.59, "neighbours": 2, "spins": "parallel", "J_meV": -0.02}, {"pair": "Mn–Mn", "distance_Å": 7.64, "neighbours": 2, "spins": "parallel", "J_meV": -0.01}, {"pair": "Mn–Mn", "distance_Å": 7.8, "neighbours": 2, "spins": "parallel", "J_meV": -0.11}]}, "ground_state": {"method": "r²SCAN+U", "program": "dft", "energy_above_hull_meV_per_atom": 24, "magnetic_order": "antiferromagnetic"}, "notes_on_the_results": {"notes": ["They are fitted to E = −Σ J e·e over pairs of unit vectors, so a positive J favours parallel spins. There are 16 couplings, out to 9.2 Å, which take in those of longer bonds. Of the couplings, 7 are too small to tell from none, and taken as none. The fit misses the energies by 0.01 meV per spin, where those energies span 1.8 meV per spin.", "All of one atom's couplings add up to: Mn +1.92 meV. In such a sum each counts as positive where it favours this order. In the model, parallel spins lie 1.8 meV per spin above this order, with the structure held.", "In the model this order is stable against every small turn, so no spiral, canting or other order lies lower."]}, "run_times": {"this_property": ["r²SCAN+U single point, 38 runs (spin-polarised): from 6 s (16 atoms, 48 k-points) to 46 s (32 atoms, 24 k-points) on 16 vCPUs, summing to 9.7 min.", "UppASD, classical Heisenberg Monte Carlo temperature scan with the model's ground state and spin waves (2 spins and 18 couplings per cell, supercells of some thousands of spins): 21 s on 16 vCPUs (AMD EPYC).", "Together these used 2.7 vCPU-hours."]}}